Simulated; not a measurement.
{"material": "amorphous Sn₆₃Zn₂₀Al₁₇ oxide", "nominal_atomic_percent": {"Al": 6.26, "O": 63.17, "Sn": 23.2, "Zn": 7.37}, "how_its_cells_were_made": "The learned potential PET-MAD-S 1.6 cooled 6 melts of about 99 atoms (starting temperature 3400 to 3600 K) at 74 to 79 K/ps, with its pressure corrected to DFT's, to 45% of their starting temperature, and then to 300 K in a few ps. VASP, in r²SCAN+rVV10 without spin, then relaxed each glass's atoms and volume at 0 K. Springs kept the hot anions from pairing. So fast a quench leaves more disorder than a real glass has, and the composition may really crystallise or unmix.", "cell": "Number 1 of 6. One cell's values scatter about the glass's.", "atoms_in_the_cell": {"Al": 6, "O": 62, "Sn": 23, "Zn": 7}, "structure": {"method": "A learned potential's quench, last relaxed in r²SCAN+rVV10 by our DFT code.", "cubic_cell_side_angstrom": 10.644, "positions_angstrom": {"Al": [[6.16, 4.89, 8.19], [1.16, 4.74, 3.14], [4.57, 0.93, 6.56], [5.9, 7.48, 2.09], [3.5, 2.18, 3.86], [4.36, 9.15, 9.59]], "O": [[5.82, 9.2, 1.61], [1.76, 3.72, 6.77], [10.58, 4.47, 8.83], [5.69, 7.89, 3.85], [6.54, 6.32, 7.25], [10.33, 3.59, 2.95], [2.26, 0.84, 4.24], [8.89, 2.04, 7.69], [1.23, 8.28, 4.58], [7.46, 6.78, 1.57], [4.37, 10.2, 5.41], [6.03, 6.05, 9.85], [4.91, 3.38, 3.18], [3.61, 7.54, 9.55], [9.44, 4.59, 0.61], [4.44, 4.68, 8.48], [7.23, 3.93, 9.27], [7.15, 3.78, 1.4], [6.34, 3.53, 7.02], [3.56, 7.44, 6.35], [4.31, 1.02, 2.54], [10.36, 2.58, 5.25], [3.55, 1.64, 7.81], [9.17, 7.55, 6.72], [1.25, 6.41, 7.04], [8.53, 6.43, 9.16], [8.94, 8.48, 3.87], [4.53, 2.2, 5.33], [2.32, 5.16, 9.66], [0.52, 10.3, 9.77], [0.59, 7.31, 9.47], [6.14, 9.09, 9.51], [7.88, 5.55, 4.0], [6.16, 0.8, 7.31], [5.05, 5.38, 4.94], [8.96, 9.03, 9.18], [9.65, 1.31, 2.22], [4.22, 3.73, 0.59], [1.59, 1.51, 1.72], [2.18, 3.34, 3.63], [10.26, 7.0, 1.27], [3.36, 9.66, 8.19], [8.23, 0.84, 9.71], [1.2, 9.06, 1.49], [6.99, 10.51, 4.19], [4.57, 6.43, 1.59], [7.66, 2.83, 4.44], [6.47, 8.72, 6.63], [1.1, 9.27, 6.96], [3.39, 9.14, 2.99], [8.68, 9.49, 1.18], [7.03, 0.98, 1.84], [10.55, 5.81, 3.98], [2.04, 2.41, 9.78], [9.01, 10.15, 6.66], [1.55, 4.8, 1.42], [3.44, 10.36, 10.58], [2.44, 6.03, 3.52], [5.79, 1.45, 10.2], [10.24, 10.6, 4.27], [9.41, 4.63, 6.53], [0.7, 1.21, 7.74]], "Sn": [[7.65, 5.29, 0.11], [5.98, 3.6, 5.04], [7.0, 10.38, 0.24], [9.04, 6.75, 2.92], [5.19, 9.94, 3.52], [10.04, 6.1, 7.74], [2.61, 10.5, 1.76], [5.46, 7.18, 5.76], [8.63, 10.46, 3.0], [5.64, 2.47, 1.39], [10.21, 8.95, 5.54], [7.04, 2.11, 8.54], [0.53, 1.74, 3.59], [2.22, 0.57, 8.97], [2.26, 7.88, 7.95], [0.47, 5.47, 10.56], [10.58, 3.03, 7.19], [4.14, 5.66, 10.39], [9.68, 0.21, 8.4], [7.56, 7.95, 8.14], [9.18, 4.14, 4.59], [10.33, 8.72, 0.14], [2.85, 3.57, 8.35]], "Zn": [[8.91, 2.94, 1.63], [7.23, 10.45, 6.07], [4.17, 5.22, 3.11], [2.37, 3.09, 0.93], [2.44, 9.75, 5.2], [2.05, 6.54, 5.31], [1.86, 7.76, 2.78]]}}, "density": {"method": "The volume that VASP's r²SCAN+rVV10 gave after the learned potential's quench.", "known_error": "It was 4% from the measured density (root mean square) in 45 oxide glasses and dense films.", "g_per_cm3": 5.98}, "thermal_conductivity": {"method": "Calculated by the harmonic theory of Allen and Feldman, in r²SCAN+rVV10 without spin, by our plane-wave PAW DFT code. That relaxed the cell's atoms again at its volume, to 0.003 eV/Å, and found its force constants by perturbation theory, at 500 eV and Γ. They were interpolated to 4×4×4 wavevectors, with the long-ranged forces of the Born charges. A mode's diffusivity sums its couplings to the others by the heat flux, and we gave that sum's delta function a Gaussian's standard deviation of 1.2 meV, which is four spacings of the lower half of the modes. The modes have Bose–Einstein statistics, and the structure is frozen at every temperature. Anharmonicity, the long free paths of sound waves, any electrons' heat and a film's interfaces are left out.", "known_error": "It usually reads low, and it failed its check on films. For about 55 bulk oxide glasses at room temperature, it gave a median 0.8 of the measured value, and 0.65 to 1.1 for eight in ten. About a quarter of those were measured as diffusivities, which we multiplied by our own heat capacities. For 19 oxide and nitride films the median was 0.8 too, but that range was 0.5 to 1.6, and it predicted the changes between one laboratory's films no better than assuming none. In–Zn and In–Ga–Zn oxides read 0.45 to 0.75, and no oxide of Hf or Zr could be checked. Other temperatures are nearly unchecked, and the cold values can be much lower still, as Si₃N₄'s was at 100 K.", "at_300_k_w_per_m_k": 0.809, "along_x_y_and_z_at_300_k_w_per_m_k": [0.845, 0.796, 0.787], "by_temperature_w_per_m_k": {"100 K": 0.425, "150 K": 0.573, "200 K": 0.679, "250 K": 0.755, "300 K": 0.809, "400 K": 0.877, "500 K": 0.915, "600 K": 0.938}}, "dielectric_response": {"method": "Perturbation theory in r²SCAN+rVV10 by our DFT code, on a shifted 2×2×2 mesh, with the ions' part from the harmonic modes at Γ. One soft mode can dominate that part in a cell.", "known_error": "These weren't themselves checked against measurements. In 356 oxide cells both constants were a median 2% above those of a method in VASP, whose static constant erred by about 25% against measured oxides. That one was 1.6 to 1.8 times too high for five of nine films with much La or Zr, and only 0.4 to 0.6 of the four highest measured constants, those of Nb₂O₅, SrTa₂O₆, LaLuO₃ and a bismuth borate.", "electronic_dielectric_constant": 3.99, "static_dielectric_constant": 12.3, "mean_born_charges_e": {"Al": 2.9, "O": -2.03, "Sn": 4.05, "Zn": 2.17}}, "run_times": ["r²SCAN+rVV10 relaxation, perturbation theory with a field and Allen–Feldman sums in our DFT code (98 atoms): 482 s on 16 vCPUs (AMD EPYC)."]}